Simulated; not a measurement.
{"formula": "Ga2Se5", "space_group": "C2/m", "property": "effective masses", "method": {"name": "r²SCAN+rVV10 without spin–orbit coupling or phonons, as the bare bands' conductivity masses, averaged over each edge's carriers at 300 K", "program": "The DFT code and BoltzTraP2 26.3.1", "known_error": "In our tests against HSE06 with spin–orbit coupling, r²SCAN's mean masses were 8% off for the electrons of 12 semiconductors and 13% off for the holes of nine, which were mostly too light."}, "notes": ["A carrier's mass is the harmonic mean over directions.", "The distance to the next band is the least at one k-point, among the states within 0.1 eV of the edge.", "Coordinates of k are in the reciprocal axes of the conventional cell.", "The remaining notes are on the crystal's structure and ground state.", "The gap in r²SCAN+rVV10 is typically 20 to 30% too narrow, by our tests."], "caution": "Some of these results are doubtful; see the notes after them.", "values": {"electron_mass_mₑ": 0.25, "electron_masses_by_direction_mₑ": {"along b": 0.14, "at 21° from c": 0.31, "at 21° from the normal to the bc plane": 0.77}, "electron_mass_within_layers_mₑ": 0.22, "electron_density_of_states_mass_mₑ": 0.47, "effective_density_of_conduction_states_at_300_K_per_cm3": 8.1e+18, "conduction_bottom_at": "near k = (0.47, 0, −0.33)", "distance_to_the_next_conduction_band_eV": 0.31, "hole_mass_mₑ": 0.75, "hole_masses_by_direction_mₑ": {"along b": 0.5, "at 3° from the normal to the ab plane": 0.61, "at 3° from a": 2.9}, "hole_mass_within_layers_mₑ": 0.55, "hole_density_of_states_mass_mₑ": 1.1, "effective_density_of_valence_states_at_300_K_per_cm3": 2.8e+19, "valence_top_at": "zone-boundary point k = (0, 0, 0.5)", "distance_to_the_next_valence_band_eV": 0.35}, "structure": {"cell": {"a": 12.459, "b": 3.781, "c": 9.109, "beta": 125.78}, "sites": [["Ga", "4i", 0.3789, 0, 0.6026], ["Se", "2a", 0, 0, 0], ["Se", "4i", 0.1797, 0, 0.6031], ["Se", "4i", 0.4145, 0, 0.115]], "relaxed_in": "r²SCAN+rVV10", "starting_structure": "a calculated one from the Open Quantum Materials Database"}, "ground_state": {"method": "r²SCAN+rVV10", "program": "dft", "energy_above_hull_meV_per_atom": 33, "magnetic_order": "none"}, "notes_on_the_results": {"notes": ["HSE06 puts the valence top near k = (0.14, 0.19, 0.08), so the holes' masses may differ from these.", "The remaining notes are on the crystal's structure and ground state.", "An estimate puts this formula's other structure higher. It rests on a stored DFT result in the DFT code's r²SCAN+D4, shifted by a fit to the scale of the DFT code's r²SCAN+rVV10. Only the shift depends on a structure that a learned potential relaxed."]}, "run_times": {"this_property": ["r²SCAN+rVV10 single point with band energies, 2 runs (7 atoms, 60 k-points): 11 s (bands at 1 k-point) and 13 s (bands at 88 k-points) on 4 vCPUs (Intel Xeon).", "r²SCAN+rVV10 single point with band energies, 4 runs (7 atoms, 60 k-points): from 7 s (bands at 289 k-points) to 8 s (bands at 320 k-points) on 16 vCPUs (AMD EPYC), summing to 29 s.", "BoltzTraP2, band interpolation and Boltzmann transport (7 atoms, 4 bands, 581 irreducible k-points): 8 s on 4 vCPUs (Intel Xeon).", "Together these used 9.9 vCPU-minutes."]}}